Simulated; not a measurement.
{"formula": "La2Pd4GeSi3", "space_group": "P-4m2", "property": "optical response and colour of a metal", "method": {"name": "r²SCAN", "program": "dft", "known_error": "In our tests on 21 metals, its reflectance near 633 nm missed the measured one by 4 percentage points in the median, but by 19 to 28 in copper, TiN and AuAl₂, and in an earlier test by 38 in VN."}, "notes": ["The spectrum is that of independent particles, without local fields or spin–orbit coupling. The free electrons' damping isn't calculated, but taken as 0.1 eV. The transitions between bands are smeared by 0.1 eV, and their lifetimes, which would smooth peaks and dips, are left out.", "A reflectance is a flat surface's at normal incidence, and the colour is that of its mirror reflection in daylight. They and ε are means over polarisations. The film is free-standing and has that mean ε, and the sunlight is AM1.5G. The sphere is far smaller than the wavelength, and a value for a range is a mean over photon energy.", "r²SCAN misplaces the f levels of La, so the transitions from or to them are unreliable.", "The lowest plasmon is taken as the first energy at which ε₁ rises through zero with an ε₂ under 2, or under 5 if that zero is sharp. The strongest peak of energy loss can lie far higher. Over 8 eV ε₁ often grazes zero, so the plasmon can be many eV wide, and another zero could have counted. Its energy hasn't been tested against measurement."], "values": {"unscreened_plasma_energy_of_free_electrons_eV": 4.67, "least_unscreened_plasma_energy_over_polarisations_eV": 2.87, "polarisation_of_plasmon_and_onset": "across c", "lowest_plasmon_eV": 14.96, "interband_onset_eV": null, "reflectance_percent": {"450 nm": 44, "550 nm": 46, "633 nm": 53, "650 nm": 54}, "permittivity_at_633_nm": {"ε1": -3.5, "ε2": 11}, "interband_ε2": {"0.5 eV": 60, "0.75 eV": 45, "1 eV": 29, "1.25 eV": 21, "1.5 eV": 16, "2 eV": 11, "3 eV": 6.5, "5 eV": 7.2}, "plasmonic_quality_−ε1/ε2_at_633_nm": 0.31, "colour_CIELAB": {"L*": 75, "a*": 1, "b*": 4, "C*": 4}, "sunlight_absorbed_by_an_opaque_piece_percent": 41, "daylight_through_a_10_nm_film_percent": 36, "width_of_hyperbolic_range_eV": 0.0, "absorption_of_a_small_sphere_in_water_um2_per_um3": {"400 to 700 nm": 25, "700 to 1350 nm": 6.6}, "mean_interband_ε2_from_800_to_2500_nm": 33}, "structure": {"cell": {"a": 4.334, "c": 9.934}, "sites": [["La", "2g", 0, 0.5, 0.2543], ["Pd", "1a", 0, 0, 0], ["Pd", "1b", 0.5, 0.5, 0], ["Pd", "2g", 0, 0.5, 0.6273], ["Ge", "1c", 0.5, 0.5, 0.5], ["Si", "1d", 0, 0, 0.5], ["Si", "2g", 0, 0.5, 0.8754]], "relaxed_in": "r²SCAN", "starting_structure": "a calculated one from the Alexandria database"}, "ground_state": {"method": "r²SCAN", "program": "dft", "energy_above_hull_meV_per_atom": 23, "magnetic_order": "none"}, "notes_on_the_results": {"notes": ["The free electrons' plasma energy is 4.67 eV (5.3 across c and 2.9 along c). The plasmon is given for light polarised across c, where the crystal conducts best. That polarisation's ε₁ first rises through zero at 3.12 eV, but with an ε₂ of 5.8 that is too damped to count as a plasmon. The lowest zero that is sharp, or has little loss, is the plasmon at 14.96 eV.", "Up to 8 eV, the mean ε₂ of the transitions between bands has a local peak of 9.7 at 4.2 eV. For light polarised across c, the ε₂ of the transitions between bands is already over 1 at 0.3 eV, the lowest energy that is looked at, so no onset is given. A clear window, in which it stays under 1 just above the plasmon, is looked for only where the plasmon lies under 5 eV.", "At 633 nm, depending on the polarisation, it reflects 51% across c and 57% along c, a contrast of 6 points.", "Between 0.5 and 5 eV, a small sphere of it in water absorbs with its most prominent peak at 3.00 eV, where its cross-section for each volume is 39 μm² per μm³ and ε is −1.3 + 6.3i for the polarisation that absorbs most. By 5 eV that cross-section has risen further, to 56. The sphere's plasmon needs ε₁ near −3.5 and a small ε₂.", "From 5.60 eV to 6.61 eV, ε₁ is negative for one polarisation and positive for another, and that is the widest of several such stretches. But to count as hyperbolic it has to be larger in size than ε₂ in both, and no such range is 0.05 eV wide. Within that stretch it comes nearest at 5.92 eV, where ε is 1.1 + 7.1i across c and −1.2 + 7.8i along c."]}, "run_times": {"this_property": ["r²SCAN single point with independent-particle optics (10 atoms, 294 k-points, 147-point k-mesh for the optics, 162 bands, k·p interpolation between the k-points): 1.7 min on 4 vCPUs (AMD EPYC)."]}}